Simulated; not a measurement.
{"conductor": "CoSi2 (fluorite)", "space_group": "Fm-3m (225)", "shape": "a free-standing wire along [100]", "atoms_in_the_bare_cut's_repeat": "Co16Si32", "nominal_diameter_nm_at_r²SCAN's_lattice": 1.2, "series": ["The wires of CoSi2 (fluorite) along [100]", "Conductors' bare wires of about 1.25 nm in diameter"], "about": "The ballistic conductance counts the channels that are open along the current, with the atoms at rest. It's the most that this perfect periodic structure could pass, with ideal contacts, and isn't a resistivity: a real line conducts far less once it's longer than a mean free path, and roughness can scatter its surface's states most.", "method": "Plane-wave PAW DFT in VASP, in r²SCAN, PBEsol and RPBE, at 450 eV, with the datasets Si and Co, about 11 Å of vacuum and no dipole correction. The structure is r²SCAN's, and in PBEsol and RPBE it's scaled evenly to that method's own bulk volume, without being relaxed again. The self-consistent run, which gives the work function, has a Gaussian smearing of 0.06 eV, and k-points that span 60 Å or more. In its fixed potential we took the bands and their slopes at 36 k-points in r²SCAN, on a mesh that is 3 times as fine near the Fermi level. Our own script then continued each level linearly across its cell of that mesh, found the chemical potential at 300 K, and averaged the number of open channels over the electrons' energies. The bulk's values are calculated likewise, along the same direction. The nominal diameter and cross-section are those of a cylinder that holds the conductor's atoms at the bulk's mean volume for an atom. The excess energy is at 0 K, over as much of the bulk crystal as its atoms make. 1 fΩ m² is 10⁻¹⁵ Ω m², and one quantum is 77.5 µS.", "structure_found_by": "Of the round cuts of about this diameter through the crystal, we took the one that breaks the fewest bonds for its girth and keeps near the formula, by a count of bonds and not by DFT. It keeps r²SCAN's bulk lattice along its axis, in the shortest repeat. PBEsol relaxed all its atoms, both as cut and from a shaken start with no symmetry. The shaken one ended 0.182 eV lower, and r²SCAN then relaxed that. Longer repeats and other packings weren't searched, so it needn't be the lowest form, and a real wire might reconstruct or break up. r²SCAN's relaxation has 0.1 eV of smearing, and k-points that span 40 Å or more. With those it also tried a start with parallel moments and one with mixed signs. The cell is 0.019 eV lower with moments, so it was relaxed again with them, and the other methods start from those. Each method's final run also started from larger moments, whose state is taken, with no further relaxation, if it's over 3 meV lower. Another magnetic order may be lower still.", "tests": "Our sums gave free electrons' exact conductance within 1% in one, two and three dimensions, but they can miscount at a node or a small gap, usually upwards, unless the mesh there is very fine. Several metals' bulk conductances are within about 1% of those that a second code, our DFT code, gave by another method, and CoSi's and CuAl2's within 3%. A finer mesh moved most tested bulks' by at most about 1%. In six wires, of Cu, Ru, Mo, NiAl, CoSi and NbAs, a cutoff of 600 eV, 5 Å more vacuum or denser k-points in the self-consistent run moved r²SCAN's conductance by at most 1.3%, its excess energy by 0.2% and its work function by 0.09 eV (2%). Two other settings matter more. ", "lab_check": "The conductance hasn't been checked against measurements. The work functions missed our check, on 24 clean faces of ten elements, in films of 1.5 nm or more, against Derry, Kern and Worth's recommended values (as arXiv:1902.07811 quotes them). On average r²SCAN's were 0.28 eV (5.9%) off, PBEsol's 0.20 eV (4.2%) and RPBE's 0.41 eV (8.7%), mostly too low, where our mark was 5%. Their changes between faces were 38 to 43% off, against a mark of 35%, though about 89% had the right sign.", "doubts": ["Some of these results are doubtful; see the notes after them."], "results": {"r²SCAN": {"ballistic_conductance_along": {"[100]": {"in_quanta_of_2e2_over_h": 4.62, "per_area_of_the_cross_section_per_fOhm_m2": 0.317, "the_bulk's_per_fOhm_m2": 0.793, "over_the_bulk's": 0.4, "quanta_with_the_chemical_potential_shifted_by_eV": {"-0.2": 4.43, "-0.1": 4.26, "+0.1": 3.92, "+0.2": 4.12}, "percent_in_the_up_spin": 58, "conductivity_over_the_bulk's_if_all_states_had_one_lifetime": 0.189}}, "density_of_states_at_the_chemical_potential_per_eV_and_atom_of_the_conductor": 0.257, "the_bulk's_density_of_states": 0.32, "work_function_eV": 4.54, "excess_energy_eV_per_atom": 0.564, "excess_energy_per_nominal_surface_J_m2": 2.17, "moments_in_the_atoms'_spheres_muB": {"least": -0.13, "most": 1.06, "sum": 3.73}}, "PBEsol": {"lengths_scaled_by": 0.9999, "ballistic_conductance_along": {"[100]": {"in_quanta_of_2e2_over_h": 4.18, "per_area_of_the_cross_section_per_fOhm_m2": 0.287, "the_bulk's_per_fOhm_m2": 0.806, "over_the_bulk's": 0.356, "quanta_with_the_chemical_potential_shifted_by_eV": {"-0.2": 5.79, "-0.1": 5.76, "+0.1": 5.18, "+0.2": 7.37}, "conductivity_over_the_bulk's_if_all_states_had_one_lifetime": 0.118}}, "density_of_states_at_the_chemical_potential_per_eV_and_atom_of_the_conductor": 0.384, "the_bulk's_density_of_states": 0.337, "work_function_eV": 4.61, "excess_energy_eV_per_atom": 0.589, "excess_energy_per_nominal_surface_J_m2": 2.26, "moments_in_the_atoms'_spheres_muB": "none"}, "RPBE": {"lengths_scaled_by": 1.0134, "ballistic_conductance_along": {"[100]": {"in_quanta_of_2e2_over_h": 4.33, "per_area_of_the_cross_section_per_fOhm_m2": 0.29, "the_bulk's_per_fOhm_m2": 0.787, "over_the_bulk's": 0.368, "quanta_with_the_chemical_potential_shifted_by_eV": {"-0.2": 5.57, "-0.1": 5.72, "+0.1": 5.35, "+0.2": 7.5}, "conductivity_over_the_bulk's_if_all_states_had_one_lifetime": 0.124}}, "density_of_states_at_the_chemical_potential_per_eV_and_atom_of_the_conductor": 0.397, "the_bulk's_density_of_states": 0.354, "work_function_eV": 4.44, "excess_energy_eV_per_atom": 0.458, "excess_energy_per_nominal_surface_J_m2": 1.71, "moments_in_the_atoms'_spheres_muB": "none"}}, "agreement_on_the_conductance_per_area": {"[100]": {"range_across_methods_as_percent_of_their_mean": 10, "it_is": "below the bulk's in every method"}}, "inside_the_wire": {"about": "In r²SCAN. The shares of the conductance along [100] weigh each state by its projections on the atoms' spheres, which favour d orbitals.", "a_bond_joins_atoms_of_the_ideal_cut_within_A": 2.76, "percent_of_the_bulk's_bonds_lost": 19, "mean_change_in_a_bond's_length_percent": -0.2, "widest_distance_across_between_nuclei_A": 10.8, "percent_of_atoms_that_lost_a_bond": 58, "percent_of_the_conductance_on_those": 67}, "structure_in_r²SCAN": {"repeat_A": [[5.3132, 0.0, 0.0]], "currents'_directions": {"[100]": [1.0, 0.0, 0.0]}, "atoms_A": [["Co", -0.348, 4.484, 8.5], ["Si", 1.173, 6.309, 8.557], ["Si", 3.829, 6.48, 8.728], ["Si", 3.829, 4.707, 10.497], ["Si", 1.173, 4.536, 10.326], ["Co", 2.309, 6.532, 10.554], ["Si", 4.086, 4.644, 6.398], ["Si", 1.178, 4.586, 6.685], ["Si", 1.178, 2.669, 8.598], ["Si", 4.086, 2.383, 8.656], ["Co", 2.643, 6.301, 6.858], ["Co", 2.642, 2.837, 10.314], ["Co", -0.014, 8.179, 8.74], ["Co", -0.014, 4.714, 12.196], ["Si", 3.835, 8.347, 10.456], ["Si", 1.429, 8.634, 10.398], ["Si", 1.43, 6.371, 12.656], ["Si", 3.835, 6.429, 12.369], ["Co", 2.753, 3.061, 7.073], ["Si", 3.996, 8.209, 6.79], ["Si", 1.34, 8.251, 6.834], ["Si", 3.996, 2.764, 12.22], ["Si", 1.339, 2.807, 12.263], ["Co", 0.09, 4.467, 4.694], ["Co", 0.089, 0.679, 8.475], ["Co", 0.097, 7.954, 11.98], ["Si", 1.432, 6.353, 4.871], ["Si", 3.904, 6.439, 4.799], ["Si", 3.904, 0.778, 10.445], ["Si", 1.431, 0.85, 10.361], ["Si", 1.247, 10.238, 8.608], ["Si", 4.088, 10.167, 8.693], ["Si", 1.247, 4.576, 14.254], ["Si", 4.088, 4.661, 14.183], ["Si", 3.935, 2.639, 4.96], ["Si", 1.54, 2.703, 5.015], ["Si", 1.54, 1.004, 6.712], ["Si", 3.934, 0.949, 6.647], ["Co", 2.746, 6.547, 14.36], ["Co", 2.746, 10.338, 10.579], ["Co", 0.06, 8.172, 4.986], ["Co", 0.059, 0.958, 12.18], ["Co", 2.715, 10.057, 6.873], ["Co", 2.715, 2.843, 14.068], ["Si", 1.278, 10.066, 12.407], ["Si", 4.197, 10.011, 12.343], ["Si", 4.197, 8.312, 14.039], ["Si", 1.278, 8.376, 14.094]], "their_moments_muB": [-0.03, 0.0, 0.0, 0.0, 0.0, -0.03, 0.0, 0.0, 0.0, 0.0, -0.14, -0.14, -0.14, -0.14, 0.0, 0.0, 0.0, 0.0, 0.04, -0.01, -0.01, -0.01, -0.01, 0.06, 0.06, 0.04, -0.02, -0.02, -0.02, -0.02, -0.02, -0.02, -0.02, -0.02, 0.0, 0.0, 0.0, 0.0, 0.06, 0.06, 1.05, 1.05, 1.05, 1.05, 0.0, 0.0, 0.0, 0.0]}, "notes_on_the_results": {"doubts": ["It has moments in r²SCAN, unlike the bulk in these runs. r²SCAN tends to overestimate a metal's moments, so they may be too large or spurious.", "The methods differ by over half on the largest moment, which is part of their spread.", "Its moments gain only 19 meV, on few k-points, and weren't checked on denser ones, which removed some such gains in other wires."]}, "run_times": ["r²SCAN relaxation of a bulk crystal, in VASP, 2 runs (3 atoms): 20 to 49 s each on 16 vCPUs (AMD EPYC).", "r²SCAN bands of a bulk crystal, in VASP (3 atoms): 301 s on 32 vCPUs (AMD EPYC).", "PBEsol relaxation of a bulk crystal, in VASP, 2 runs (3 atoms): 12 to 26 s each on 16 vCPUs (AMD EPYC).", "PBEsol bands of a bulk crystal, in VASP (3 atoms): 138 s on 32 vCPUs (AMD EPYC).", "RPBE relaxation of a bulk crystal, in VASP, 2 runs (3 atoms): 9 to 20 s each on 16 vCPUs (AMD EPYC).", "RPBE bands of a bulk crystal, in VASP (3 atoms): 169 s on 32 vCPUs (AMD EPYC).", "PBEsol relaxation of a wire, in VASP, which ended unfinished (48 atoms): 2,939 s on 32 vCPUs (Intel Xeon).", "PBEsol relaxation of a wire, in VASP, 2 runs (48 atoms): 287 to 1,899 s each on 32 vCPUs (AMD EPYC, Intel Xeon).", "r²SCAN relaxation of a wire, in VASP, 2 runs (48 atoms): 1,133 to 1,912 s each on 32 vCPUs (AMD EPYC).", "r²SCAN single point of a wire, in VASP, 3 runs (48 atoms): 1,097 to 1,590 s each on 32 vCPUs (AMD EPYC).", "r²SCAN relaxation of a wire, in VASP, which ended unfinished (48 atoms): 3,000 s on 32 vCPUs (Intel Xeon).", "r²SCAN bands of a wire, in VASP (48 atoms): 7,940 s on 32 vCPUs (AMD EPYC).", "r²SCAN single point of a bulk crystal, in VASP (3 atoms): 101 s on 16 vCPUs (AMD EPYC).", "PBEsol bands of a wire, in VASP (48 atoms): 3,443 s on 32 vCPUs (AMD EPYC).", "PBEsol single point of a wire, in VASP (48 atoms): 1,144 s on 32 vCPUs (AMD EPYC).", "PBEsol single point of a bulk crystal, in VASP (3 atoms): 36 s on 16 vCPUs (Intel Xeon).", "RPBE bands of a wire, in VASP (48 atoms): 5,463 s on 32 vCPUs (AMD EPYC).", "RPBE single point of a wire, in VASP (48 atoms): 853 s on 32 vCPUs (Intel Xeon).", "RPBE single point of a bulk crystal, in VASP (3 atoms): 31 s on 16 vCPUs (AMD EPYC)."]}